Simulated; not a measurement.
{"formula": "C17H13N3O2S", "space_group": "P-1", "property": "electric field gradients and quadrupole couplings", "method": {"name": "r²SCAN+rVV10", "program": "dft", "known_error": "In our tests on 74 crystals, 83 quadrupole couplings of various elements lay typically 10% from the measured ones, and within 25% four times in five, though small ones can be far off."}, "notes": ["The gradients are for atoms at rest. Vzz is the tensor's principal value of largest size. A coupling is the size of eQVzz/h, for the isotope's tabulated quadrupole moment Q (Stone, IAEA, INDC(NDS)-0833, 2021). A site's number counts its element's sites in the structure's order.", "Our tests had no ²H, and no ¹⁴N in a molecule. Where water or a CH₃, NH₃ or NH₄ group turns, a measured coupling is an average, and can be far smaller.", "The remaining notes are on the crystal's structure and ground state.", "In a crystal of molecules, the gap in r²SCAN+rVV10 was typically 35 to 45% narrower than by G₀W₀ in our tests."], "caution": "Some of these results are doubtful; see the notes after them.", "values": {"sites": {"C1": {"Vzz_1e21_V_per_m2": 2.47, "asymmetry": 0.47}, "C2": {"Vzz_1e21_V_per_m2": 2.14, "asymmetry": 0.25}, "C3": {"Vzz_1e21_V_per_m2": 3.1, "asymmetry": 0.09}, "C4": {"Vzz_1e21_V_per_m2": 3.08, "asymmetry": 0.05}, "C5": {"Vzz_1e21_V_per_m2": 3.5, "asymmetry": 0.79}, "C6": {"Vzz_1e21_V_per_m2": 3.08, "asymmetry": 0.04}, "C7": {"Vzz_1e21_V_per_m2": 3.12, "asymmetry": 0.08}, "C8": {"Vzz_1e21_V_per_m2": 3.31, "asymmetry": 0.5}, "C9": {"Vzz_1e21_V_per_m2": 3.88, "asymmetry": 0.49}, "C10": {"Vzz_1e21_V_per_m2": 2.66, "asymmetry": 0.47}, "C11": {"Vzz_1e21_V_per_m2": 3.23, "asymmetry": 0.15}, "C12": {"Vzz_1e21_V_per_m2": 3.0, "asymmetry": 0.66}, "C13": {"Vzz_1e21_V_per_m2": 3.24, "asymmetry": 0.4}, "C14": {"Vzz_1e21_V_per_m2": 2.48, "asymmetry": 0.09}, "C15": {"Vzz_1e21_V_per_m2": 3.59, "asymmetry": 0.76}, "C16": {"Vzz_1e21_V_per_m2": 2.94, "asymmetry": 0.11}, "C17": {"Vzz_1e21_V_per_m2": 2.82, "asymmetry": 0.34}, "H1": {"Vzz_1e21_V_per_m2": 2.81, "asymmetry": 0.05, "isotope": "2H", "quadrupole_coupling_size_MHz": 0.194, "highest_NQR_line_MHz": 0.148}, "H2": {"Vzz_1e21_V_per_m2": 2.9, "asymmetry": 0.04, "isotope": "2H", "quadrupole_coupling_size_MHz": 0.2, "highest_NQR_line_MHz": 0.152}, "H3": {"Vzz_1e21_V_per_m2": 2.88, "asymmetry": 0.02, "isotope": "2H", "quadrupole_coupling_size_MHz": 0.199, "highest_NQR_line_MHz": 0.151}, "H4": {"Vzz_1e21_V_per_m2": 2.83, "asymmetry": 0.04, "isotope": "2H", "quadrupole_coupling_size_MHz": 0.196, "highest_NQR_line_MHz": 0.149}, "H5": {"Vzz_1e21_V_per_m2": 2.81, "asymmetry": 0.07, "isotope": "2H", "quadrupole_coupling_size_MHz": 0.194, "highest_NQR_line_MHz": 0.149}, "H6": {"Vzz_1e21_V_per_m2": 1.5, "asymmetry": 0.19, "isotope": "2H", "quadrupole_coupling_size_MHz": 0.104, "highest_NQR_line_MHz": 0.083}, "H7": {"Vzz_1e21_V_per_m2": 2.84, "asymmetry": 0.07, "isotope": "2H", "quadrupole_coupling_size_MHz": 0.196, "highest_NQR_line_MHz": 0.15}, "H8": {"Vzz_1e21_V_per_m2": 2.7, "asymmetry": 0.04, "isotope": "2H", "quadrupole_coupling_size_MHz": 0.186, "highest_NQR_line_MHz": 0.142}, "H9": {"Vzz_1e21_V_per_m2": 2.74, "asymmetry": 0.07, "isotope": "2H", "quadrupole_coupling_size_MHz": 0.189, "highest_NQR_line_MHz": 0.145}, "H10": {"Vzz_1e21_V_per_m2": 2.74, "asymmetry": 0.05, "isotope": "2H", "quadrupole_coupling_size_MHz": 0.19, "highest_NQR_line_MHz": 0.144}, "H11": {"Vzz_1e21_V_per_m2": 2.87, "asymmetry": 0.07, "isotope": "2H", "quadrupole_coupling_size_MHz": 0.198, "highest_NQR_line_MHz": 0.152}, "H12": {"Vzz_1e21_V_per_m2": 2.78, "asymmetry": 0.07, "isotope": "2H", "quadrupole_coupling_size_MHz": 0.192, "highest_NQR_line_MHz": 0.147}, "H13": {"Vzz_1e21_V_per_m2": 2.88, "asymmetry": 0.07, "isotope": "2H", "quadrupole_coupling_size_MHz": 0.199, "highest_NQR_line_MHz": 0.153}, "O1": {"Vzz_1e21_V_per_m2": -14.9, "asymmetry": 0.03, "isotope": "17O", "quadrupole_coupling_size_MHz": 9.23, "highest_NQR_line_MHz": 2.77}, "O2": {"Vzz_1e21_V_per_m2": 11.9, "asymmetry": 0.11, "isotope": "17O", "quadrupole_coupling_size_MHz": 7.37, "highest_NQR_line_MHz": 2.2}, "N1": {"Vzz_1e21_V_per_m2": -9.07, "asymmetry": 0.03, "Vzz_axis": "at 57° to its shortest bond (to C)", "isotope": "14N", "quadrupole_coupling_size_MHz": 4.48, "highest_NQR_line_MHz": 3.4}, "N2": {"Vzz_1e21_V_per_m2": -8.95, "asymmetry": 0.14, "Vzz_axis": "at 56° to its shortest bond (to C)", "isotope": "14N", "quadrupole_coupling_size_MHz": 4.42, "highest_NQR_line_MHz": 3.47}, "N3": {"Vzz_1e21_V_per_m2": -8.15, "asymmetry": 0.27, "Vzz_axis": "at 59° to its shortest bond (to C)", "isotope": "14N", "quadrupole_coupling_size_MHz": 4.03, "highest_NQR_line_MHz": 3.3}, "S": {"Vzz_1e21_V_per_m2": -21.3, "asymmetry": 0.87, "isotope": "33S", "quadrupole_coupling_size_MHz": 35.7, "highest_NQR_line_MHz": 20.0}}}, "structure": {"cell": {"a": 4.215, "b": 10.375, "c": 16.237, "alpha": 87.94, "beta": 92.41, "gamma": 81.44}, "sites": [["C", "2i", 0.0392, 0.3203, 0.285], ["C", "2i", 0.0376, 0.772, 0.1167], ["C", "2i", 0.0281, 0.7681, 0.7735], ["C", "2i", 0.0632, 0.2473, 0.1459], ["C", "2i", 0.0792, 0.6863, 0.63], ["C", "2i", 0.2032, 0.4225, 0.2627], ["C", "2i", 0.2238, 0.3499, 0.124], ["C", "2i", 0.2565, 0.1476, 0.7774], ["C", "2i", 0.2829, 0.035, 0.9081], ["C", "2i", 0.2957, 0.4383, 0.1823], ["C", "2i", 0.288, 0.2824, 0.6477], ["C", "2i", 0.3522, 0.919, 0.4236], ["C", "2i", 0.3602, 0.1632, 0.6922], ["C", "2i", 0.3884, 0.0407, 0.8285], ["C", "2i", 0.4026, 0.2948, 0.5693], ["C", "2i", 0.4563, 0.9399, 0.3453], ["C", "2i", 0.477, 0.5468, 0.1599], ["H", "2i", 0.0082, 0.1807, 0.0992], ["H", "2i", 0.1594, 0.8461, 0.7558], ["H", "2i", 0.1461, 0.3653, 0.6735], ["H", "2i", 0.2586, 0.4892, 0.3093], ["H", "2i", 0.2085, 0.9977, 0.4536], ["H", "2i", 0.2782, 0.7926, 0.5523], ["H", "2i", 0.2911, 0.362, 0.0608], ["H", "2i", 0.2847, 0.4922, 0.8599], ["H", "2i", 0.35, 0.3864, 0.5337], ["H", "2i", 0.3707, 0.9523, 0.9501], ["H", "2i", 0.3955, 0.0362, 0.316], ["H", "2i", 0.5062, 0.6078, 0.212], ["H", "2i", 0.431, 0.0352, 0.1915], ["O", "2i", 0.0849, 0.5955, 0.5841], ["O", "2i", 0.1822, 0.7974, 0.6106], ["N", "2i", 0.0382, 0.2421, 0.8052], ["N", "2i", 0.0714, 0.1284, 0.9371], ["N", "2i", 0.4202, 0.8044, 0.4657], ["S", "2i", 0.3108, 0.653, 0.0726]], "relaxed_in": "r²SCAN+rVV10", "starting_structure": "a measured one from the Crystallography Open Database"}, "ground_state": {"method": "r²SCAN+rVV10", "program": "dft", "energy_above_hull_meV_per_atom": 221, "magnetic_order": "none"}, "notes_on_the_results": {"notes": ["By Löwdin's projections, N1's p orbital along the axis of Vzz holds 1.61 electrons, and the two across it 1.16 each on average; N2's p orbital along the axis of Vzz holds 1.61 electrons, and the two across it 1.15 each on average; N3's p orbital along the axis of Vzz holds 1.54 electrons, and the two across it 1.17 each on average. These counts move charge from anions to cations, so they compare only between sites with like neighbours, and to about 0.03 electron. In our tests such counts followed large changes of a gradient, but not always those of about 10%.", "Where the asymmetry is near 1, Vzz's sign and axis say little.", "The remaining notes are on the crystal's structure and ground state.", "Its volume ends 6% smaller than in the measured structure from which it began. The calculation leaves out thermal and zero-point expansion."]}, "run_times": {"this_property": ["r²SCAN+rVV10 single point with electric field gradients (72 atoms, 64 k-points): 44 s on 16 vCPUs (Intel Xeon).", "r²SCAN+rVV10 single point (72 atoms, 64 k-points): 78 s on 16 vCPUs (Intel Xeon).", "Together these used 33 vCPU-minutes."]}}